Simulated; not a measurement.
{"formula": "BaAlOsO6", "space_group": "P312", "property": "Bader charges", "method": {"name": "r²SCAN, with Bader's analysis of the density", "program": "our DFT code", "known_error": "In our tests on over 100 crystals, our DFT code's and VASP's mean charges of an element differed by 0.01 e in the median, and by about 0.3 e at most, in perchlorates, where our DFT code's match a calculation with all the electrons."}, "notes": ["A Bader charge is not an oxidation state: in a salt it's usually smaller, and in an alloy it also counts how the atoms share the space.", "Our own script averages the atoms' charges, and gives any maximum of the density on a bond between two like atoms of a non-metal or metalloid to those atoms.", "The values leave out spin–orbit coupling.", "The remaining notes are on the crystal's structure and ground state.", "With spin–orbit coupling a gap in r²SCAN is usually too narrow, so it needn't be nearer the real one than the gap without.", "The magnetic orders were compared without spin–orbit coupling, which is strong on Os, and can change which is lowest.", "r²SCAN can choose the wrong magnetic order, or give one to a crystal that really has none."], "caution": "The crystal's structure or ground state is in some doubt; see the notes after the results.", "values": {"mean_charges_e": {"Ba": 1.72, "Al": 2.59, "Os": 2.76, "O": -1.18}, "mean_basin_volumes_Å3": {"Ba": 25.4, "Al": 3.2, "Os": 9.6, "O": 14.9}}, "structure": {"cell": {"a": 5.092, "c": 5.672}, "sites": [["Ba", "1a", 0, 0, 0], ["Al", "1d", "1/3", "2/3", 0.5], ["Os", "1f", "2/3", "1/3", 0.5], ["O", "6l", 0.4049, 0.0021, 0.69]], "relaxed_in": "r²SCAN", "starting_structure": "a calculated one from the Alexandria database"}, "ground_state": {"method": "r²SCAN", "program": "our DFT code", "energy_above_hull_meV_per_atom": 21, "magnetic_order": "antiferromagnetic"}, "notes_on_the_results": {"notes": ["The remaining notes are on the crystal's structure and ground state.", "Without a U, the gap in r²SCAN of a compound with moments on an open d shell can be several times too narrow."]}, "run_times": {"this_property": ["Our DFT code, r²SCAN single point with Bader charges (18 atoms, 256 k-points, spin-polarised): 41 s on 16 vCPUs (Intel Xeon)."]}}